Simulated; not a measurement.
{"formula": "Pd8Al2S", "space_group": "C2/m", "property": "plasma frequency and Fermi velocity", "method": {"name": "r²SCAN", "program": "The DFT code and BoltzTraP2 26.3.1", "known_error": "In our tests on 28 metals, its plasma frequencies missed the measured ones by 13% in the median and were mostly too high, most of all in the magnets Fe and FeSn, at 1.7 and 2.6 times the measured."}, "notes": ["BoltzTraP2 interpolated the bands from 2684 irreducible k-points. The sums over the Fermi surface are at 300 K, without spin–orbit coupling. The plasma frequency is Drude's, unscreened. All electrons are taken to have one mean free path λ, which isn't calculated. Correlations that make electrons heavier are left out."], "structure": {"cell": {"a": 14.928, "b": 4.163, "c": 5.5, "beta": 107.52}, "sites": [["Pd", "4i", 0.0989, 0, 0.4322], ["Pd", "4i", 0.1537, 0, 0.9545], ["Pd", "4i", 0.2911, 0, 0.7043], ["Pd", "4i", 0.4753, 0, 0.2302], ["Al", "4i", 0.3162, 0, 0.2858], ["S", "2a", 0, 0, 0]], "relaxed_in": "r²SCAN", "starting_structure": "a calculated one from the Alexandria database"}, "values": {"plasma_frequency_eV": 3.53, "rms_fermi_velocity_1e5_m_per_s": 4.35, "resistivity_times_mean_free_path_1e-16_ohm_m2": 18.7, "lowest_plasma_frequency_eV": 2.68, "highest_plasma_frequency_eV": 4.5, "resistivity_times_mean_free_path_along_best_axis_1e-16_ohm_m2": 12.5, "resistivity_times_mean_free_path_along_worst_axis_1e-16_ohm_m2": 27.5}, "ground_state": {"method": "r²SCAN", "program": "dft", "energy_above_hull_meV_per_atom": 32, "magnetic_order": "none"}, "notes_on_the_results": {"notes": ["The plasma frequency is 4.50 eV along b, 3.16 at 9° from c and 2.68 at 9° from the normal to the bc plane, with a root mean square of 3.53. On their own k-mesh, these sums have 0.37 states per eV and atom at the Fermi level.", "The resistivity times λ is 12.5 × 10⁻¹⁶ Ω m² along b, 22.7 at 3° from c and 27.5 at 3° from the normal to the bc plane, with a harmonic mean of 18.7."]}, "run_times": {"this_property": ["r²SCAN single point with band energies, 10 runs (11 atoms, 315 k-points): from 12 s (bands at 137 k-points) to 39 s (bands at 320 k-points) on 16 vCPUs (AMD EPYC), summing to 3.4 min.", "BoltzTraP2, band interpolation and Boltzmann transport, 4 runs (11 atoms, 5 bands): from 4 s (137 irreducible k-points) to 42 s (2,684 irreducible k-points) on 4 vCPUs (AMD EPYC), summing to 59 s.", "Together these used 58 vCPU-minutes."]}}